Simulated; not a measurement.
{"formula": "NaSbBr4", "space_group": "C2/c", "property": "Mössbauer parameters", "of": {"nucleus": "121Sb"}, "method": {"name": "r²SCAN+rVV10", "program": "dft", "known_error": "In our tests its isomer shifts missed 16 measured ones by 0.5 mm/s on average, and its quadrupole couplings missed 83 measured ones of various elements, three of them Sb's, by 10% in the median."}, "notes": ["The parameters are for atoms at rest. Velocities are for the γ ray of 37.13 keV. The coupling is eQVzz, for the ground level's tabulated quadrupole moment Q of −543 mb (Stone, IAEA, INDC(NDS)-0833, 2021).", "The isomer shift is against InSb, from the density at the nucleus by a straight line that is fitted to the measured shifts of 16 sites. In our tests that line put InSb itself at +0.47 mm/s, and not at zero. How well it ranks similar crystals hasn't been tested.", "Spin–orbit coupling is left out, which can move the gradients at and beside Sb. In our tests it moved some heavy elements' by next to nothing, and Bi's in Bi₂Se₃ by over half.", "Where the asymmetry is near 1, the signs and Vzz's axis say little.", "The remaining notes are on the crystal's structure and ground state.", "The gap of a halide in r²SCAN+rVV10 is typically 25 to 35% too narrow, by our tests.", "With spin–orbit coupling a gap in r²SCAN+rVV10 is usually too narrow, so it needn't be nearer the real one than the gap without."], "structure": {"cell": {"a": 8.45, "b": 15.693, "c": 7.071, "beta": 125.51}, "sites": [["Na", "4e", 0, 0.0855, 0.25], ["Sb", "4e", 0, 0.5815, 0.25], ["Br", "8f", 0.206, 0.305, 0.7177], ["Br", "8f", 0.2362, 0.0597, 0.7614]], "relaxed_in": "r²SCAN+rVV10", "starting_structure": "a calculated one from the Alexandria database"}, "values": {"sites": {"Sb": {"isomer_shift_mm_per_s": -8.52, "quadrupole_coupling_mm_per_s": -5.22, "Vzz_1e21_V_per_m2": 11.9, "asymmetry": 0.94, "Vzz_axis": "towards a neighbouring Br"}}}, "ground_state": {"method": "r²SCAN+rVV10", "program": "dft", "energy_above_hull_meV_per_atom": 19, "magnetic_order": "none"}, "notes_on_the_results": {"notes": ["By Löwdin's projections, Sb's valence shell holds 1.94 s and 2.15 p electrons, of which the p orbital along the axis of Vzz holds 0.69 electrons, and the two across it 0.73 each on average. These counts move charge from anions to cations, so they compare only between sites with like neighbours, and to about 0.03 electron. In our tests an imbalance of under 0.2 electron followed the gradient poorly. In a few test crystals an s electron was worth about −19 mm/s of shift, and a p electron +1."]}, "run_times": {"this_property": ["r²SCAN+rVV10 single point with electric field gradients (12 atoms, 120 k-points): 6 s on 16 vCPUs (AMD EPYC).", "r²SCAN+rVV10 single point (12 atoms, 120 k-points): 22 s on 16 vCPUs (Intel Xeon).", "Together these used 7.5 vCPU-minutes."]}}